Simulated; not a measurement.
{"formula": "Ba3PbTa2O9", "space_group": "P-3m1", "property": "Bader charges", "method": {"name": "r²SCAN, with Bader's analysis of the density", "program": "our DFT code", "known_error": "In our tests on over 100 crystals, our DFT code's and VASP's mean charges of an element differed by 0.01 e in the median, and by about 0.3 e at most, in perchlorates, where our DFT code's match a calculation with all the electrons."}, "notes": ["Sites are numbered by element in the order of the structure's list, and are given only where an element's atoms differ by 0.05 e or more.", "A Bader charge is not an oxidation state: in a salt it's usually smaller, and in an alloy it also counts how the atoms share the space.", "Our own script averages the atoms' charges, and gives any maximum of the density on a bond between two like atoms of a non-metal or metalloid to those atoms.", "The values leave out spin–orbit coupling.", "The remaining notes are on the crystal's structure and ground state.", "The gap in r²SCAN is typically 20 to 30% too narrow, by our tests.", "With spin–orbit coupling a gap in r²SCAN is usually too narrow, so it needn't be nearer the real one than the gap without."], "structure": {"cell": {"a": 5.935, "c": 7.794}, "sites": [["Ba", "1a", 0, 0, 0], ["Ba", "2d", "1/3", "2/3", 0.2984], ["Pb", "1b", 0, 0, 0.5], ["Ta", "2d", "1/3", "2/3", 0.8385], ["O", "3e", 0.5, 0, 0], ["O", "6i", 0.1763, 0.8237, 0.7101]], "relaxed_in": "r²SCAN", "starting_structure": "a calculated one from the Alexandria database"}, "values": {"mean_charges_e": {"Ba": 1.61, "Pb": 1.4, "Ta": 2.94, "O": -1.35}, "charges_of_unlike_sites_e": {"O1": -1.4, "O2": -1.32}, "mean_basin_volumes_Å3": {"Ba": 23.9, "Pb": 19.8, "Ta": 9.1, "O": 14.2}}, "ground_state": {"method": "r²SCAN", "program": "our DFT code", "energy_above_hull_meV_per_atom": 50, "magnetic_order": "none"}, "run_times": {"this_property": ["Our DFT code, r²SCAN single point with Bader charges (15 atoms, 240 k-points): 33 s on 4 vCPUs (Intel Xeon)."]}}